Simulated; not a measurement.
{"material": "amorphous SiO₂/largely crystalline HfO₂ with an oxide layer of Th, at 10.9×10¹⁴ cations/cm²", "family": "thinner and thicker dipole layers between amorphous silica and largely crystalline hafnia", "design": {"dopant": "Th", "codopant": null, "share": 50, "cations": 12}, "added_cations_1e14_per_cm2": {"Th": 10.88}, "method": "Learned potentials made this structure. NEP89 quenched the two films, and PET-MAD relaxed them, and then, with every mass set to 25 u, melted the middle of the stack at 5000 K, held it at 3200 K for 4.5 ps, cooled it to 1400 K in 9 ps and then to 100 K, and relaxed it. r²SCAN at 500 eV (PAW, Γ point, dipole correction) then relaxed it for up to 12 steps, towards 0.12 eV/Å. Atoms tagged 0 stayed where the potentials put them, and those tagged 2 moved as one body. The undoped stacks' and crystalline oxides' values were calculated beforehand in the DFT code, with the same PAW files. A threshold shift is the vacuum step of a blank, which is the same stack with a layer of HfO₂, less this stack's. The blank's layer has as many cations as this one. What HSE06 adds to the blank is taken from a blank with eight. No cell was tested for whether bonds still join the silica to the hafnia.", "check_against_measurements": "At this dose the method failed its check. With La, Al and Y, mean shifts from the blank were 0.37 V off, where predicting no shift gives 0.29, though the three came out in the measured order. From the stack with no layer, which wasn't the check's zero, they were 0.20 V off. The measured values were interpolated or scaled from other doses, and the other elements and quantities are unchecked at this one. No measured shift was compared for Th.", "limits": "There is no silicon channel, gate metal or fixed charge, and the layer was put at the interface by hand. The potentials have no explicit long-range electrostatics. PET-MAD's energies favour large dipoles more than r²SCAN's do, so it probably exaggerates differences between layers. The slab's free faces can set its gap. The melt's height is fixed by an assumed volume for each oxide, which the added thickness mostly repeats.", "note": "This is one small glass. Its step scatters from glass to glass by 0.6 to 1.2 V, depending on the layer, so only the mean of many is a prediction. A state's shares are as the DFT code divides it among the atoms, and another division would give other shares.", "zero_of_the_shifts": "The blank only adds HfO₂ to HfO₂, which should shift nothing, yet its vacuum step lies 0.41 ± 0.05 V from that of the stack with no layer, for an unknown cause. So the zero of these shifts is unsure by about that much, and those from the blank were mostly more negative than the measured ones.", "threshold_shift_of_all_cells_V": {"mean": -0.515, "standard_error": 0.069, "cells": 127, "mean_from_the_stack_with_no_layer": -0.105}, "r2SCAN": {"vacuum_step_hafnia_less_silica_eV": -1.634, "slab_gap_eV": 3.597, "highest_filled_state_shares": {"O": 0.89, "Si": 0.01, "Hf": 0.0, "Th": 0.09}, "lowest_empty_state_shares": {"O": 0.38, "Si": 0.0, "Hf": 0.62, "Th": 0.0}, "threshold_shift_V": -0.249, "largest_force_left_eV_per_angstrom": 0.092, "dopants": {"Th": {"effective_coordination_number": 5.76, "oxygen_bond_angstrom": 2.33, "share_of_its_oxygens_on_Si": 0.4, "share_of_its_oxygens_on_Hf": 0.45}}, "Si_O_Si_bridges": 42, "oxygens_on_one_Si": 14, "O_O_bonds": 0}, "structure_from_the_learned_potentials": {"cell_angstrom": [10.5, 10.5, 32.0], "elements": "O O O Si O O O Si Si Si O O O O Si O O O O O O O O O O Si Si O O O Si Si O Si O O Si O O O Si Si Si O Si O O Si O O O O O O O O Si O Si O O Si Si O Si O Si Si O Si O O O Hf O O Hf O O Hf O O O Hf O O Hf Hf Hf O O Hf Hf O O O Hf Hf O O O O O O O Hf O Hf Hf Hf O O O O O O O Hf O O Hf O O Hf O Hf O O O Hf Hf O Hf O O O O O O O O Hf Hf O O O O O Th O Th O O Th O Th O O Th O Th Th O O Th O Th Th Th O O O O O O O O O O Th", "tags": "100111011010110110000010100110101110001000001010011100100010110000110111221221111112122221112211212222122111121212221111221121111111212112222121111111111111111111111111111111111111", "positions_angstrom": [[7.605, 9.939, 12.569], [8.244, 7.063, 5.487], [1.873, 1.411, 7.306], [7.717, 5.27, 16.29], [3.392, 7.653, 12.213], [2.385, 6.256, 10.461], [1.326, 9.439, 7.575], [7.386, 5.935, 11.541], [9.83, 2.75, 9.894], [7.905, 9.722, 8.782], [6.609, 1.783, 12.323], [9.821, 8.393, 6.765], [8.85, 6.085, 12.326], [2.491, 2.637, 12.806], [4.308, 3.884, 6.695], [5.1, 9.34, 11.641], [5.798, 3.163, 10.262], [9.495, 9.501, 9.112], [7.973, 9.884, 5.572], [5.726, 4.216, 5.972], [7.394, 2.097, 5.839], [3.8, 10.243, 7.8], [8.841, 6.401, 16.761], [7.485, 3.846, 7.888], [7.428, 5.713, 9.86], [7.238, 3.66, 6.276], [0.405, 1.994, 7.055], [0.616, 2.583, 10.92], [6.083, 6.12, 12.525], [1.698, 5.361, 8.042], [7.674, 0.972, 13.236], [2.68, 9.256, 8.423], [3.18, 3.816, 10.631], [3.44, 9.192, 11.599], [8.418, 2.161, 10.478], [7.784, 0.582, 7.902], [1.443, 4.853, 6.512], [3.001, 4.612, 6.001], [7.572, 4.176, 11.906], [8.394, 4.509, 5.497], [8.338, 4.94, 8.746], [3.43, 1.327, 7.696], [1.965, 6.646, 8.981], [0.536, 7.417, 9.038], [6.666, 9.212, 11.394], [4.382, 4.26, 8.299], [0.087, 5.879, 14.828], [0.031, 8.687, 8.168], [7.431, 8.528, 7.744], [2.759, 9.458, 10.092], [9.087, 1.713, 13.431], [7.04, 0.715, 14.707], [0.649, 3.451, 6.419], [0.347, 5.81, 5.708], [6.956, 9.981, 10.015], [4.195, 2.248, 6.608], [9.213, 5.822, 6.023], [9.158, 5.789, 7.65], [7.074, 2.832, 11.182], [9.852, 1.128, 6.175], [3.089, 5.52, 13.341], [1.909, 3.452, 11.547], [8.248, 0.815, 6.348], [3.086, 7.684, 8.362], [8.273, 8.459, 6.328], [10.147, 2.132, 8.451], [2.207, 6.332, 12.11], [4.331, 3.332, 9.624], [3.798, 1.894, 9.168], [10.125, 7.034, 15.833], [2.831, 10.219, 12.653], [7.438, 7.794, 11.319], [9.092, 1.073, 24.237], [5.169, 9.91, 24.938], [6.268, 5.906, 15.879], [3.895, 2.767, 26.136], [5.368, 6.23, 24.625], [8.112, 9.872, 21.875], [9.368, 7.912, 23.752], [2.119, 4.441, 22.428], [1.951, 2.462, 22.914], [7.294, 4.536, 17.682], [4.686, 6.321, 22.582], [2.788, 7.792, 25.882], [4.685, 10.262, 20.862], [1.0, 4.443, 24.442], [5.262, 2.697, 24.595], [7.722, 1.03, 25.774], [0.331, 6.439, 24.425], [0.835, 6.969, 19.879], [0.101, 9.56, 22.179], [3.662, 2.162, 18.686], [2.548, 4.446, 25.745], [3.349, 9.747, 26.33], [8.948, 3.903, 23.874], [1.12, 9.658, 19.879], [10.43, 2.641, 24.702], [6.46, 0.648, 21.77], [5.968, 8.178, 25.427], [6.817, 6.018, 26.123], [3.754, 4.35, 24.1], [6.283, 4.416, 24.218], [6.853, 0.523, 19.715], [8.682, 9.551, 25.736], [1.094, 8.388, 24.972], [1.5, 8.226, 21.325], [8.911, 6.132, 21.516], [9.597, 10.012, 20.266], [8.428, 4.138, 21.842], [7.943, 7.652, 25.297], [7.089, 6.939, 23.586], [9.091, 2.7, 26.255], [0.547, 4.867, 18.36], [1.417, 2.776, 26.308], [1.519, 6.201, 26.186], [1.072, 0.784, 24.767], [9.731, 9.809, 18.172], [7.855, 7.833, 21.931], [2.726, 1.948, 20.404], [6.059, 7.691, 20.847], [10.18, 9.88, 24.174], [3.822, 7.82, 24.224], [5.818, 9.453, 23.021], [7.506, 2.419, 19.185], [6.106, 0.087, 26.513], [5.025, 5.67, 20.731], [3.352, 7.634, 20.549], [5.533, 3.001, 18.8], [1.436, 6.498, 22.694], [4.407, 8.323, 22.194], [5.187, 4.572, 17.238], [3.2, 4.708, 20.787], [7.854, 4.344, 25.621], [0.727, 7.484, 16.954], [6.385, 0.969, 24.209], [0.297, 4.043, 21.592], [9.545, 4.313, 9.655], [6.616, 2.782, 26.104], [9.247, 6.076, 25.633], [3.772, 0.971, 24.26], [3.973, 6.058, 26.144], [3.222, 1.079, 22.16], [2.648, 1.166, 25.906], [4.965, 2.035, 22.369], [2.758, 9.534, 22.409], [4.843, 3.044, 15.913], [6.646, 4.74, 21.134], [4.852, 6.048, 18.711], [4.914, 0.441, 15.564], [9.547, 1.45, 19.931], [9.579, 8.218, 12.671], [0.971, 7.276, 12.548], [1.695, 1.62, 18.034], [8.594, 10.45, 16.404], [0.328, 0.023, 15.711], [9.657, 4.2, 13.501], [9.395, 8.272, 15.051], [10.472, 10.07, 12.321], [0.587, 2.964, 19.561], [2.897, 1.277, 15.216], [1.133, 0.831, 13.645], [5.277, 9.147, 18.886], [4.633, 8.91, 14.856], [8.233, 1.794, 17.49], [2.477, 6.31, 18.283], [3.678, 5.655, 16.098], [4.776, 6.846, 14.158], [9.373, 6.179, 19.177], [1.506, 9.927, 17.556], [6.457, 9.683, 17.078], [3.297, 8.415, 17.889], [0.695, 3.072, 14.709], [3.17, 3.926, 17.887], [1.162, 4.802, 12.059], [4.134, 0.423, 17.82], [8.658, 8.19, 19.995], [7.604, 2.314, 21.493], [8.875, 3.946, 19.791], [8.244, 4.336, 15.128], [2.779, 3.677, 14.999]]}, "structure_after_r2SCAN": {"cell_angstrom": [10.5, 10.5, 32.0], "elements": "O O O Si O O O Si Si Si O O O O Si O O O O O O O O O O Si Si O O O Si Si O Si O O Si O O O Si Si Si O Si O O Si O O O O O O O O Si O Si O O Si Si O Si O Si Si O Si O O O Hf O O Hf O O Hf O O O Hf O O Hf Hf Hf O O Hf Hf O O O Hf Hf O O O O O O O Hf O Hf Hf Hf O O O O O O O Hf O O Hf O O Hf O Hf O O O Hf Hf O Hf O O O O O O O O Hf Hf O O O O O Th O Th O O Th O Th O O Th O Th Th O O Th O Th Th Th O O O O O O O O O O Th", "tags": "100111011010110110000010100110101110001000001010011100100010110000110111221221111112122221112211212222122111121212221111221121111111212112222121111111111111111111111111111111111111", "positions_angstrom": [[7.424, 9.929, 12.564], [8.244, 7.063, 5.487], [1.873, 1.411, 7.306], [7.503, 5.262, 16.176], [3.222, 7.736, 12.204], [2.401, 6.238, 10.443], [1.326, 9.439, 7.575], [7.228, 5.946, 11.473], [9.778, 2.732, 9.885], [7.905, 9.722, 8.782], [6.445, 1.77, 12.188], [9.821, 8.393, 6.765], [8.662, 6.122, 12.294], [2.4, 2.695, 12.806], [4.308, 3.884, 6.695], [4.974, 9.375, 11.55], [5.745, 3.235, 10.21], [9.495, 9.501, 9.112], [7.973, 9.884, 5.572], [5.726, 4.216, 5.972], [7.394, 2.097, 5.839], [3.8, 10.243, 7.8], [8.593, 6.433, 16.632], [7.485, 3.846, 7.888], [7.39, 5.73, 9.809], [7.238, 3.66, 6.276], [0.405, 1.994, 7.055], [0.529, 2.551, 10.954], [5.888, 6.086, 12.388], [1.698, 5.361, 8.042], [7.478, 0.99, 13.153], [2.68, 9.256, 8.423], [3.077, 3.802, 10.585], [3.317, 9.26, 11.582], [8.343, 2.158, 10.423], [7.784, 0.582, 7.902], [1.443, 4.853, 6.512], [3.001, 4.612, 6.001], [7.481, 4.173, 11.85], [8.394, 4.509, 5.497], [8.338, 4.94, 8.746], [3.43, 1.327, 7.696], [1.965, 6.646, 8.981], [0.536, 7.417, 9.038], [6.535, 9.224, 11.338], [4.382, 4.26, 8.299], [-0.157, 5.978, 14.691], [0.031, 8.687, 8.168], [7.431, 8.528, 7.744], [2.659, 9.495, 10.075], [8.89, 1.716, 13.343], [6.787, 0.817, 14.607], [0.649, 3.451, 6.419], [0.347, 5.81, 5.708], [6.935, 10.008, 9.997], [4.195, 2.248, 6.608], [9.213, 5.822, 6.023], [9.158, 5.789, 7.65], [6.998, 2.836, 11.107], [9.852, 1.128, 6.175], [2.92, 5.578, 13.289], [1.82, 3.476, 11.529], [8.248, 0.815, 6.348], [3.086, 7.684, 8.362], [8.273, 8.459, 6.328], [10.147, 2.132, 8.451], [2.071, 6.362, 12.054], [4.269, 3.348, 9.617], [3.798, 1.894, 9.168], [9.849, 7.106, 15.709], [2.756, 10.328, 12.623], [7.275, 7.799, 11.254], [8.736, 1.14, 24.064], [4.813, 9.976, 24.765], [6.076, 5.907, 15.726], [3.539, 2.834, 25.963], [5.012, 6.297, 24.452], [7.777, 9.943, 21.697], [9.011, 7.985, 23.591], [1.779, 4.535, 22.259], [1.611, 2.534, 22.725], [7.048, 4.606, 17.595], [4.345, 6.376, 22.43], [2.432, 7.859, 25.709], [4.36, 10.31, 20.717], [0.644, 4.51, 24.27], [4.906, 2.764, 24.422], [7.366, 1.097, 25.601], [-0.026, 6.506, 24.252], [0.503, 7.114, 19.686], [-0.254, 9.585, 22.013], [3.357, 2.241, 18.49], [2.192, 4.512, 25.572], [2.993, 9.814, 26.158], [8.597, 3.969, 23.712], [0.834, 9.792, 19.744], [10.074, 2.708, 24.529], [6.132, 0.725, 21.613], [5.611, 8.245, 25.254], [6.461, 6.084, 25.95], [3.398, 4.417, 23.927], [5.926, 4.482, 24.045], [6.493, 0.609, 19.557], [8.326, 9.618, 25.563], [0.738, 8.454, 24.8], [1.178, 8.316, 21.153], [8.581, 6.216, 21.369], [9.277, 10.055, 20.086], [8.109, 4.206, 21.677], [7.587, 7.718, 25.124], [6.733, 7.015, 23.417], [8.735, 2.767, 26.082], [0.28, 4.933, 18.272], [1.061, 2.842, 26.135], [1.162, 6.268, 26.013], [0.716, 0.851, 24.594], [9.466, 9.878, 18.007], [7.508, 7.905, 21.762], [2.447, 2.035, 20.216], [5.712, 7.745, 20.702], [9.823, 9.947, 24.001], [3.466, 7.887, 24.051], [5.493, 9.515, 22.865], [7.198, 2.495, 19.036], [5.75, 0.154, 26.34], [4.7, 5.737, 20.588], [3.025, 7.673, 20.42], [5.221, 3.083, 18.64], [1.094, 6.57, 22.534], [4.071, 8.395, 22.033], [4.944, 4.652, 17.116], [2.843, 4.796, 20.603], [7.498, 4.41, 25.448], [0.471, 7.57, 16.796], [6.029, 1.035, 24.036], [-0.042, 4.12, 21.441], [9.524, 4.307, 9.672], [6.26, 2.849, 25.931], [8.891, 6.143, 25.46], [3.416, 1.037, 24.087], [3.617, 6.125, 25.971], [2.883, 1.15, 21.983], [2.291, 1.233, 25.733], [4.621, 2.102, 22.213], [2.423, 9.613, 22.257], [4.581, 3.108, 15.78], [6.334, 4.828, 20.954], [4.573, 6.113, 18.569], [4.626, 0.488, 15.386], [9.202, 1.492, 19.84], [9.424, 8.24, 12.582], [0.809, 7.299, 12.387], [1.384, 1.741, 17.867], [8.33, 10.521, 16.248], [0.057, 0.039, 15.559], [9.468, 4.24, 13.404], [9.073, 8.325, 14.946], [10.316, 10.096, 12.228], [0.265, 2.985, 19.415], [2.585, 1.307, 15.206], [0.943, 0.886, 13.539], [5.018, 9.252, 18.741], [4.427, 8.945, 14.737], [7.984, 1.876, 17.387], [2.204, 6.372, 18.148], [3.47, 5.764, 15.983], [4.614, 6.891, 14.058], [9.07, 6.237, 19.05], [1.253, 10.008, 17.407], [6.203, 9.793, 16.927], [2.997, 8.482, 17.78], [0.477, 3.091, 14.582], [2.89, 4.015, 17.683], [1.034, 4.824, 11.976], [3.843, 0.488, 17.67], [8.257, 8.258, 19.789], [7.253, 2.4, 21.355], [8.574, 4.003, 19.652], [8.064, 4.292, 15.073], [2.526, 3.756, 14.981]]}, "run_times": ["melt and quench of 2 cells with the learned potential PET-MAD, 64 runs (180 atoms): 2,198 to 5,347 s each on 4 vCPUs (AMD EPYC, Intel Xeon).", "r²SCAN relaxation, 127 runs (180 atoms): 214 to 1,680 s each on 16 vCPUs (AMD EPYC, Intel Xeon).", "HSE06 single point, 4 runs (180 atoms): 546 to 1,137 s each on 16 vCPUs (AMD EPYC, Intel Xeon)."]}